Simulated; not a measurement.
{"formula": "BaAu11Al", "space_group": "C2/m", "property": "optical response and colour of a metal", "method": {"name": "r²SCAN", "program": "dft", "known_error": "In our tests on 21 metals, its reflectance near 633 nm missed the measured one by 4 percentage points in the median, but by 19 to 28 in copper, TiN and AuAl₂, and in an earlier test by 38 in VN."}, "notes": ["The spectrum is that of independent particles, without local fields or spin–orbit coupling. The free electrons' damping isn't calculated, but taken as 0.1 eV. The transitions between bands are smeared by 0.1 eV, and their lifetimes, which would smooth peaks and dips, are left out.", "A reflectance is a flat surface's at normal incidence, and the colour is that of its mirror reflection in daylight. They and ε are means over polarisations. The film is free-standing and has that mean ε, and the sunlight is AM1.5G. The sphere is far smaller than the wavelength, and a value for a range is a mean over photon energy.", "r²SCAN puts the filled d bands of Au too high, so any transitions from them begin too low, in a true metal by some tenths of an eV.", "The lowest plasmon is taken as the first energy at which ε₁ rises through zero with an ε₂ under 2, or under 5 if that zero is sharp."], "structure": {"cell": {"a": 5.501, "b": 12.956, "c": 7.432, "beta": 106.82}, "sites": [["Ba", "2a", 0, 0, 0], ["Au", "2c", 0, 0, 0.5], ["Au", "4e", 0.25, 0.25, 0], ["Au", "8j", 0.0813, 0.3905, 0.2359], ["Au", "8j", 0.1447, 0.1782, 0.3497], ["Al", "2d", 0, 0.5, 0.5]], "relaxed_in": "r²SCAN", "starting_structure": "a calculated one from the Alexandria database"}, "values": {"unscreened_plasma_energy_of_free_electrons_eV": 4.61, "least_unscreened_plasma_energy_over_polarisations_eV": 3.86, "polarisation_of_plasmon_and_onset": "in the direction in which the crystal conducts best", "lowest_plasmon_eV": null, "interband_onset_eV": null, "reflectance_percent": {"450 nm": 51, "550 nm": 63, "633 nm": 68, "650 nm": 69}, "permittivity_at_633_nm": {"ε1": -12, "ε2": 15}, "interband_ε2": {"0.5 eV": 80, "0.75 eV": 61, "1 eV": 47, "1.25 eV": 37, "1.5 eV": 24, "2 eV": 14, "3 eV": 8.0, "5 eV": 5.2}, "plasmonic_quality_−ε1/ε2_at_633_nm": 0.81, "colour_CIELAB": {"L*": 83, "a*": 1, "b*": 11, "C*": 11}, "sunlight_absorbed_by_an_opaque_piece_percent": 32, "daylight_through_a_10_nm_film_percent": 34, "width_of_hyperbolic_range_eV": 0.0, "absorption_of_a_small_sphere_in_water_um2_per_um3": {"400 to 700 nm": 25, "700 to 1350 nm": 3.7}, "mean_interband_ε2_from_800_to_2500_nm": 48}, "ground_state": {"method": "r²SCAN", "program": "dft", "energy_above_hull_meV_per_atom": 11, "magnetic_order": "none"}, "notes_on_the_results": {"notes": ["The free electrons' plasma energy is 4.61 eV (5.4 at 33° from c, 4.5 along b and 3.9 at 50° from a). The plasmon is given for light polarised in the direction in which the crystal conducts best. That polarisation's ε₁ first rises through zero at 5.81 eV, but with an ε₂ of 4.0 that is too damped to count as a plasmon. With such a loss a zero counts only if its width is under a fifth of its energy, and this one's width is more than that energy. That polarisation has no plasmon up to 21 eV.", "For light polarised in the direction in which the crystal conducts best, the ε₂ of the transitions between bands is already over 1 at 0.3 eV, the lowest energy that is looked at, so no onset is given.", "At 633 nm, depending on the polarisation, the reflectance runs from 67 to 70%, a contrast of 2 points by the unrounded values.", "The absorption of a small sphere of it in water has no strong, clear peak between 0.5 and 5 eV, but rises to 81 μm² per μm³ by 5 eV. The sphere's plasmon needs ε₁ near −3.5 and a small ε₂.", "From 5.74 eV to 6.37 eV, ε₁ is negative for one polarisation and positive for another, and that is the widest of several such stretches. But to count as hyperbolic it has to be larger in size than ε₂ in both, and no such range is 0.05 eV wide. Within that stretch it comes nearest at 6.06 eV, where ε is −0.32 + 3.6i nearly perpendicular to the bc plane and 0.35 + 3.9i at 9° from c."]}, "run_times": {"this_property": ["r²SCAN single point with independent-particle optics (13 atoms, 288 k-points, 144-point k-mesh for the optics, 191 bands, k·p interpolation between the k-points): 88 s on 16 vCPUs (AMD EPYC)."]}}